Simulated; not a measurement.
{"formula": "YMoN3", "space_group": "Cmcm", "property": "effective masses", "method": {"name": "r²SCAN without spin–orbit coupling or phonons, as the bare bands' conductivity masses, averaged over each edge's carriers at 300 K", "program": "The DFT code and BoltzTraP2 26.3.1", "known_error": "In our tests against HSE06 with spin–orbit coupling, r²SCAN's mean masses were 8% off for the electrons of 12 semiconductors and 13% off for the holes of nine, which were mostly too light."}, "notes": ["A carrier's mass is the harmonic mean over directions.", "The distance to the next band is the least at one k-point, among the states within 0.1 eV of the edge.", "Values are capped at 50 mₑ. A heavier mass is only rough, and the interpolation's noise can make it far too light.", "Coordinates of k are in the reciprocal axes of the conventional cell."], "values": {"electron_mass_mₑ": 0.91, "electron_masses_by_direction_mₑ": {"along a": 0.49, "along c": 0.79, "along b": "over 50"}, "electron_density_of_states_mass_mₑ": 2.3, "effective_density_of_conduction_states_at_300_K_per_cm3": 8.9e+19, "conduction_bottom_at": "zone-boundary point k = (0.5, 0.5, 0)", "distance_to_the_next_conduction_band_eV": 0.83, "hole_mass_mₑ": 0.94, "hole_masses_by_direction_mₑ": {"along c": 0.49, "along a": 0.89, "along b": 38}, "hole_density_of_states_mass_mₑ": 1.8, "effective_density_of_valence_states_at_300_K_per_cm3": 6.1e+19, "valence_top_at": "Γ", "distance_to_the_next_valence_band_eV": 0.37}, "structure": {"cell": {"a": 3.435, "b": 13.099, "c": 6.018}, "sites": [["Y", "4c", 0, 0.1839, 0.25], ["Mo", "4c", 0, 0.4283, 0.25], ["N", "4c", 0, 0.9964, 0.25], ["N", "8f", 0, 0.3401, 0.0191]], "relaxed_in": "r²SCAN", "starting_structure": "a calculated one from the Alexandria database"}, "ground_state": {"method": "r²SCAN", "program": "dft", "energy_above_hull_meV_per_atom": 16, "magnetic_order": "none"}, "notes_on_the_results": {"notes": ["Electrons, whose edge lies at the zone-boundary point k = (0.5, 0.5, 0): 0.49 mₑ along a, 0.79 along c and 160 along b, with a harmonic mean of 0.91. Their density-of-states mass, with all bands and valleys, is 2.33 mₑ. At the edge's own wavevector, the next band lies 0.88 eV higher. Among the states within 0.1 eV of the edge, that vertical distance falls to about 0.83 eV.", "The remaining notes are on the crystal's structure and ground state.", "The crystal lies 16 meV per atom above another structure of this formula, one from the Materials Project in space group C2/c.", "At its size, the gap in r²SCAN is typically 20 to 40% too narrow, by our tests, and can be under half the real one."]}, "run_times": {"this_property": ["r²SCAN single point with band energies (10 atoms, 162 k-points, bands at 83 k-points): 15 s on 4 vCPUs (AMD EPYC).", "r²SCAN single point with band energies, 4 runs (10 atoms, 162 k-points): from 6 s (bands at 320 k-points) to 10 s (bands at 252 k-points) on 16 vCPUs (AMD EPYC), summing to 33 s.", "BoltzTraP2, band interpolation and Boltzmann transport (10 atoms, 3 bands, 515 irreducible k-points): 5 s on 4 vCPUs (Intel Xeon).", "Together these used 10 vCPU-minutes."]}}